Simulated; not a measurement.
{"formula": "Sr2Ca(BO3)2", "space_group": "C2/m", "property": "infrared spectrum", "method": {"name": "r²SCAN, from the harmonic vibrations at Γ and the Born charges", "program": "dft", "known_error": "In our tests of r²SCAN on 200 measured infrared and Raman lines of 41 crystals, half of the frequencies were within 1.6% and nine in ten within 7%, soft ones worst, but no intensity was compared with a measurement."}, "notes": ["By symmetry, the optical modes are 9Ag + 6Bg, seen in Raman spectra alone; and 6Au + 9Bu, seen in infrared spectra alone.", "Only a few kinds of bond are examined in naming a mode's motion, so it may also stretch others.", "The lines are at their harmonic, transverse frequencies. Stability away from Γ wasn't calculated. Intensities are areas, averaged over directions and for a mole of the formula as it's written. A relative one has the largest as 100, and is null where symmetry forbids the line. Brackets give the direction of the field that is absorbed. Only the main shares of the kinetic energy are given.", "The remaining notes are on the crystal's structure and ground state.", "The gap in r²SCAN is typically 20 to 30% too narrow, by our tests."], "caution": "Some of these results are doubtful; see the notes after them.", "values": {"infrared_active_lines": 15, "strongest_line_cm-1": 1259, "its_intensity_km_per_mol": 2517, "total_intensity_km_per_mol": 7776, "highest_polar_longitudinal_frequency_cm-1": 1377, "lines": [{"frequency_cm-1": 110, "symmetry": "Bg", "relative_intensity": null, "raman_active": true, "kinetic_energy": "Sr 84%"}, {"frequency_cm-1": 121, "symmetry": "Au (∥ b)", "relative_intensity": 12, "raman_active": false, "kinetic_energy": "O 64%, Sr 29%"}, {"frequency_cm-1": 123, "symmetry": "Ag", "relative_intensity": null, "raman_active": true, "kinetic_energy": "Sr 92%"}, {"frequency_cm-1": 138, "symmetry": "Bg", "relative_intensity": null, "raman_active": true, "kinetic_energy": "O 80%"}, {"frequency_cm-1": 144, "symmetry": "Bu (⊥ b)", "relative_intensity": 14, "raman_active": false, "kinetic_energy": "O 46%, Sr 42%"}, {"frequency_cm-1": 153, "symmetry": "Ag", "relative_intensity": null, "raman_active": true, "kinetic_energy": "Sr 80%, O 17%"}, {"frequency_cm-1": 179, "symmetry": "Au (∥ b)", "relative_intensity": 2, "raman_active": false, "kinetic_energy": "O 60%, Ca 20%, Sr 18%", "motion": "turns BO₃ groups"}, {"frequency_cm-1": 189, "symmetry": "Bu (⊥ b)", "relative_intensity": 12, "raman_active": false, "kinetic_energy": "Sr 47%, O 31%, Ca 16%"}, {"frequency_cm-1": 190, "symmetry": "Bg", "relative_intensity": null, "raman_active": true, "kinetic_energy": "O 94%", "motion": "turns BO₃ groups"}, {"frequency_cm-1": 201, "symmetry": "Ag", "relative_intensity": null, "raman_active": true, "kinetic_energy": "O 67%, Sr 27%"}, {"frequency_cm-1": 241, "symmetry": "Au (∥ b)", "relative_intensity": 10, "raman_active": false, "kinetic_energy": "O 65%, Ca 34%"}, {"frequency_cm-1": 246, "symmetry": "Bu (⊥ b)", "relative_intensity": 6, "raman_active": false, "kinetic_energy": "O 66%, Ca 28%", "motion": "turns BO₃ groups"}, {"frequency_cm-1": 256, "symmetry": "Ag", "relative_intensity": null, "raman_active": true, "kinetic_energy": "O 87%", "motion": "shifts BO₃ groups"}, {"frequency_cm-1": 271, "symmetry": "Bu (⊥ b)", "relative_intensity": 18, "raman_active": false, "kinetic_energy": "Ca 57%, O 40%"}, {"frequency_cm-1": 287, "symmetry": "Bg", "relative_intensity": null, "raman_active": true, "kinetic_energy": "O 94%", "motion": "turns BO₃ groups"}, {"frequency_cm-1": 326, "symmetry": "Ag", "relative_intensity": null, "raman_active": true, "kinetic_energy": "O 84%, B 16%", "motion": "shifts BO₃ groups"}, {"frequency_cm-1": 327, "symmetry": "Bu (⊥ b)", "relative_intensity": 15, "raman_active": false, "kinetic_energy": "Ca 69%, O 27%"}, {"frequency_cm-1": 355, "symmetry": "Au (∥ b)", "relative_intensity": 12, "raman_active": false, "kinetic_energy": "O 69%, Ca 30%"}, {"frequency_cm-1": 570, "symmetry": "Au (∥ b)", "relative_intensity": 0, "raman_active": false, "kinetic_energy": "O 90%", "motion": "bends BO₃ groups"}, {"frequency_cm-1": 574, "symmetry": "Bg", "relative_intensity": null, "raman_active": true, "kinetic_energy": "O 91%", "motion": "bends BO₃ groups"}, {"frequency_cm-1": 600, "symmetry": "Ag", "relative_intensity": null, "raman_active": true, "kinetic_energy": "O 91%", "motion": "bends BO₃ groups"}, {"frequency_cm-1": 614, "symmetry": "Bu (⊥ b)", "relative_intensity": 0, "raman_active": false, "kinetic_energy": "O 89%", "motion": "bends BO₃ groups"}, {"frequency_cm-1": 728, "symmetry": "Bu (⊥ b)", "relative_intensity": 14, "raman_active": false, "kinetic_energy": "B 82%, O 18%", "motion": "bends BO₃ groups"}, {"frequency_cm-1": 781, "symmetry": "Ag", "relative_intensity": null, "raman_active": true, "kinetic_energy": "B 78%, O 22%", "motion": "bends BO₃ groups"}, {"frequency_cm-1": 931, "symmetry": "Bu (⊥ b)", "relative_intensity": 0, "raman_active": false, "kinetic_energy": "O 99%", "motion": "stretches B–O symmetrically"}, {"frequency_cm-1": 939, "symmetry": "Ag", "relative_intensity": null, "raman_active": true, "kinetic_energy": "O 99%", "motion": "stretches B–O symmetrically"}, {"frequency_cm-1": 1198, "symmetry": "Bg", "relative_intensity": null, "raman_active": true, "kinetic_energy": "B 74%, O 26%", "motion": "stretches B–O antisymmetrically"}, {"frequency_cm-1": 1215, "symmetry": "Au (∥ b)", "relative_intensity": 94, "raman_active": false, "kinetic_energy": "B 77%, O 23%", "motion": "stretches B–O antisymmetrically"}, {"frequency_cm-1": 1259, "symmetry": "Bu (⊥ b)", "relative_intensity": 100, "raman_active": false, "kinetic_energy": "B 75%, O 25%", "motion": "stretches B–O antisymmetrically"}, {"frequency_cm-1": 1264, "symmetry": "Ag", "relative_intensity": null, "raman_active": true, "kinetic_energy": "B 74%, O 26%", "motion": "stretches B–O antisymmetrically"}]}, "structure": {"cell": {"a": 9.281, "b": 5.287, "c": 6.437, "beta": 119.08}, "sites": [["Sr", "4i", 0.2048, 0, 0.6831], ["Ca", "2a", 0, 0, 0], ["B", "4i", 0.4513, 0, 0.2524], ["O", "4i", 0.2827, 0, 0.1508], ["O", "8j", 0.0387, 0.2752, 0.2984]], "relaxed_in": "r²SCAN", "starting_structure": "a calculated one, made by putting other elements into a structure from the Materials Project or the Crystallography Open Database and relaxing it with the learned potential PET-OMat"}, "ground_state": {"method": "r²SCAN", "program": "dft", "energy_above_hull_meV_per_atom": 4, "magnetic_order": "none"}, "notes_on_the_results": {"notes": ["The second strongest line, at 1215 cm⁻¹, is 94% as strong as the strongest, so a small error could make them change places.", "The Born charges, as means over directions and each element's atoms, are 2.49 for Sr, 2.46 for Ca, 1.98 for B and −1.90 for O. A line's dipole needn't follow from the mean Born charges, since their principal values run from 0.58 to 2.71 for B and from −2.72 to −1.27 for O."]}, "run_times": {"this_property": ["r²SCAN DFPT Γ-point phonons, permittivity and Born charges with their ground state (11 atoms, 72 k-points, further k-points of its own for the field's response): 20 s on 16 vCPUs (AMD EPYC)."]}}